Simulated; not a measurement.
{"property": "migration barrier of a dopant or an impurity", "host": "Sc2O3", "host_structure": "bixbyite", "guest": "Al", "defect": "interstitial Al", "charge": 3, "unpaired_electrons": 0, "choice_of_charge": "A rough first look in r²SCAN tried the charges +3 and +1. This one was taken as the lowest of those over part of the gap. It needn't be the stable one at a given Fermi level.", "definition": "The highest point of the lowest path that was found on which the guest can travel without end in at least one direction, counted from the defect's lowest form (a form is a relaxed local minimum), at a fixed charge and spin. As for diffusion in equilibrium, the path needn't pass through that form, though a guest that starts there has to get out of it first. The guest may take a host atom's site while that atom stays beside it (within 3.3 Å for the lowest form, unless the path has a lower one, and about 4.7 Å on the way, or 0.3 Å more in the larger cell). It leaves out the energy to form the defect, and any trapping at others.", "method": "Plane-wave PAW DFT in our DFT code, on the host's r²SCAN lattice, with the supercell fixed and all atoms free. Forms were relaxed from many starts and joined by climbing-image elastic bands, in r²SCAN at 420 eV, in 80 sites with one mean-value k-point. The search then went on from its low forms and hops in 320 sites with the Γ point. In all it took 104 relaxations and 54 bands in r²SCAN. r²SCAN's barrier is from single points on the deciding structures, at 520 eV with one mean-value k-point. HSE06's adds to each of those the change from r²SCAN to HSE06 in the 80-site cell, where both relaxed the forms and the bands. HSE06 had no search of its own. The barrier has no spin polarisation. Single points at 420 eV, with the searches' k-points, then tested the lowest form and the highest saddle against r²SCAN's triplet and, if that lay under 2.5 eV above, against a start with opposite spins. Warnings about magnetism can come from those. A charged cell has a uniform background, and no correction, which would nearly cancel in a barrier. There is no zero-point, thermal, spin–orbit or added dispersion term.", "known_errors": "Against measured barriers of interstitials, r²SCAN missed 13 in covalent semiconductors, mostly silicon, by 0.11 eV on average (at worst 0.75 too low); 5 of H, Li and He in TiO₂, SnO₂ and In₂O₃ by 0.42 eV on average (at worst 1.15 too low); and 10 loosely measured ones, most in nitrides, by 0.43 eV on average (at worst 1.15 too low). HSE06 did about as well. None was of a halogen or in HfO₂, ZrO₂ or Al₂O₃, and a measured barrier can include trapping or be along a harder direction. The search can miss a lower form or path. A second one, with other random starts and twice the effort, moved 3 of 97 barriers by over 0.1 eV. VASP, on the same structures, came within 0.02 eV of 18 r²SCAN barriers of closed-shell defects in hosts with a gap, on average, and 0.11 at worst.", "migration_barrier_eV": {"r2SCAN": 1.65, "HSE06": 1.76}, "r2SCAN_barrier_is_for_travel": "in all three dimensions", "directions": {"about": "These are r²SCAN's as relaxed, and those by extent count from form A. Directions and planes are in the conventional cell, and stand for their equivalents, which together may span more dimensions than one path does. All but the lowest had a lighter search, and so are upper bounds.", "r2SCAN_barriers_by_extent_of_travel_eV": {"in all three dimensions": 1.65}}, "path": {"about": "Structures and energies here are r²SCAN's as relaxed, before the final single points, and energies count from form A. A letter stands for all of a form's copies by symmetry, and a hop may be taken either way. Up to five of the lowest forms are listed, with those on the path. Other atoms than those named may lie well off their sites.", "forms": {"A": {"r2SCAN_energy_eV": 0.0, "is": "Al between the sites. Nearest to the guest are 4 O at 1.72 to 1.77 Å."}, "B": {"r2SCAN_energy_eV": 0.04, "is": "Al between the sites. Nearest to the guest are 6 O at 1.91 to 2.00 Å."}, "C": {"r2SCAN_energy_eV": 0.26, "is": "Al between the sites. Nearest to the guest are 6 O at 1.93 to 1.94 Å."}, "D": {"r2SCAN_energy_eV": 0.77, "is": "Al 0.7 Å from a site of Sc, with a displaced Sc atom 2.7 Å from it. Nearest to the guest are 3 O at 1.77 to 1.80 Å and 1 O at 2.02 Å."}, "E": {"r2SCAN_energy_eV": 0.79, "is": "Al 0.5 Å from a site of Sc, with a displaced Sc atom 2.7 Å from it. Nearest to the guest are 5 O at 1.82 to 2.09 Å."}}, "hops": [{"hop": 1, "between": ["B", "A"], "largest_moves": "Al by 2.0 Å", "r2SCAN_energies_along_it_eV": [0.04, 0.59, 1.65, 1.21, 0.16, 0.0], "is_the_highest": true}], "a_sequence_of_hops_that_repeats": [1, 1], "at_the_highest_saddle": "Nearest to the guest are 3 O at 1.68 to 1.69 Å."}, "r2SCAN_as_relaxed_by_sites_in_the_supercell_eV": {"80": 1.68, "320": 1.65, "80, for the larger cell's form and saddle": 1.67}, "structures": {"about": "The cells are the host's r²SCAN ones. The atoms are those within 4.5 Å of the guest, in Å from it, as r²SCAN relaxed them. The saddle needn't lie beside the lowest form.", "space_group": "Ia-3 (206)", "conventional_cell_ang": [[9.835, 0.0, 0.0], [0.0, 9.835, 0.0], [0.0, 0.0, 9.835]], "supercell_ang": [[-9.835, 9.835, 9.835], [9.835, -9.835, 9.835], [9.835, 9.835, -9.835]], "lowest_form": ["Al 0.00 0.00 0.00", "O -0.91 -1.03 1.03", "O 0.91 -1.03 -1.03", "O 1.13 0.92 1.00", "O -1.13 0.92 -1.00", "Sc 0.00 2.60 0.00", "O -1.33 1.69 1.50", "O 1.33 1.69 -1.50", "Sc 0.09 0.37 -2.71", "Sc -0.09 0.37 2.71", "Sc -2.69 0.33 0.41", "Sc 2.69 0.33 -0.41", "Sc 0.00 -2.77 0.00", "O 1.25 -1.06 3.41", "O -3.55 -0.60 -1.16", "O -1.25 -1.06 -3.41", "O 3.55 -0.60 1.16", "O -1.29 -3.26 -1.54", "O 1.29 -3.26 1.54", "Sc -2.13 -2.22 2.49", "Sc 2.13 -2.22 -2.49", "O 1.45 -0.68 -3.76", "O -1.45 -0.68 3.76", "O -3.63 -1.09 1.53", "O 3.63 -1.09 -1.53", "O -1.40 -3.72 1.18", "O 1.40 -3.72 -1.18", "O 0.99 3.88 1.11", "O -0.99 3.88 -1.11", "O -0.96 1.63 -3.84", "O 0.97 1.63 3.84", "Sc -2.79 -2.15 -2.46", "Sc 2.80 -2.15 2.46", "Sc -2.16 2.86 -2.56", "Sc 2.16 2.86 2.56"], "highest_saddle": ["Al 0.00 0.00 0.00", "O -1.45 0.68 -0.50", "O 0.44 0.68 1.48", "O 0.73 -1.41 -0.58", "Sc -0.78 -0.90 -2.33", "Sc 2.26 -0.78 1.08", "Sc -0.61 2.50 0.66", "O 0.64 0.62 -2.71", "O -1.84 -2.04 -0.96", "O -1.83 -1.52 1.69", "Sc -0.56 -2.85 0.61", "O 0.83 -2.03 2.05", "O 2.97 0.25 -0.53", "O 0.72 2.85 -0.91", "Sc -3.10 -0.69 0.23", "Sc -0.52 -0.70 3.12", "Sc 2.26 1.80 -1.86", "Sc -2.69 1.87 -1.90", "O -2.04 0.33 -3.22", "O 3.12 0.69 2.16", "O 0.84 3.38 1.79", "Sc 1.61 1.86 3.08", "O 0.45 -2.05 -3.35", "O -1.97 3.38 -0.57", "Sc 1.61 -3.20 -1.94", "O -1.86 2.94 2.17", "O 0.43 -4.23 -0.50", "O -4.13 0.73 -0.93", "O 0.88 0.30 4.28", "O -1.80 0.72 3.95", "O -4.06 0.27 1.76", "Sc 1.95 -0.66 -3.97", "O 3.61 -2.01 1.75"]}, "warnings_in_any_run_including_those_set_aside": {"cutoff_below_recommended": "The cutoff of 420 eV is below the recommended 500 eV.", "neb_end_point": "The last end point is at least 0.314 eV higher than another geometry on the same side of the energy maximum, so the barrier from this end point is underestimated.", "lost_moment": "An atom or the cell lost its initial magnetic moment."}, "run_times": ["a first look at one charge, with several r²SCAN relaxations side by side, in our DFT code (81 atoms): 120 s on 16 vCPUs (AMD EPYC).", "a stretch of the search, which is many r²SCAN relaxations and elastic bands, in our DFT code, 2 runs (81 to 321 atoms): 3,662 to 5,822 s each on 16 vCPUs (AMD EPYC).", "r²SCAN single point, in our DFT code, 2 runs (81 atoms): 19 to 23 s each on 16 vCPUs (AMD EPYC).", "r²SCAN single point, at the higher cutoff and on the finer mesh, in our DFT code, 4 runs (321 atoms): 148 to 193 s each on 16 vCPUs (AMD EPYC).", "relaxations in r²SCAN and then in HSE06, in our DFT code, 2 runs (81 atoms): 69 to 81 s each on 16 vCPUs (AMD EPYC).", "elastic bands in r²SCAN and then in HSE06, with their ends' relaxations, in our DFT code, 2 runs (81 atoms): 282 to 340 s each on 16 vCPUs (AMD EPYC).", "HSE06 single point, in our DFT code (81 atoms): 55 s on 16 vCPUs (AMD EPYC).", "r²SCAN single points that test a closed shell against spin-polarised states, in our DFT code, 3 runs (81 to 321 atoms): 43 to 287 s each on 16 vCPUs (AMD EPYC)."]}